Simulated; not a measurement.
{"formula": "Ba2MgPtO6", "space_group": "Fm-3m", "property": "Bader charges", "method": {"name": "r²SCAN, with Bader's analysis of the density", "program": "our DFT code", "known_error": "In our tests on over 100 crystals, our DFT code's and VASP's mean charges of an element differed by 0.01 e in the median, and by about 0.3 e at most, in perchlorates, where our DFT code's match a calculation with all the electrons."}, "notes": ["A Bader charge is not an oxidation state: in a salt it's usually smaller, and in an alloy it also counts how the atoms share the space.", "Our own script averages the atoms' charges, and gives any maximum of the density on a bond between two like atoms of a non-metal or metalloid to those atoms.", "Electrons between the atoms, as in an electride, count as an atom's unless the density has a maximum there.", "The values leave out spin–orbit coupling.", "The remaining notes are on the crystal's structure and ground state.", "Without a U, r²SCAN can turn an insulating oxide or halide with moments into a metal.", "The magnetic orders were compared without spin–orbit coupling, which is strong on Pt, and can change which is lowest.", "r²SCAN can give a metal moments that are too large, or that the real one lacks, and can choose the wrong order."], "caution": "The crystal's structure or ground state is in some doubt; see the notes after the results.", "values": {"mean_charges_e": {"Ba": 1.59, "Mg": 1.77, "Pt": 1.94, "O": -1.15}, "mean_basin_volumes_Å3": {"Ba": 21.0, "Mg": 4.6, "Pt": 10.8, "O": 12.5}}, "structure": {"cell": {"a": 8.09}, "sites": [["Ba", "8c", 0.25, 0.25, 0.25], ["Mg", "4a", 0, 0, 0], ["Pt", "4b", 0.5, 0.5, 0.5], ["O", "24e", 0.2579, 0, 0]], "relaxed_in": "r²SCAN", "starting_structure": "a calculated one from the Alexandria database"}, "ground_state": {"method": "r²SCAN", "program": "our DFT code", "energy_above_hull_meV_per_atom": 0, "magnetic_order": "ferromagnetic"}, "notes_on_the_results": {"notes": ["The remaining notes are on the crystal's structure and ground state.", "By the formula's charges, its Pt has four 5d electrons, and in an octahedron spin–orbit coupling usually leaves such an ion with no moment (J = 0). So the real crystal may well have no moments on Pt, and no order of them. In our tests K₂OsBr₆ and Ba₂YIrO₆ kept their moments even with the coupling, though both are really non-magnetic (Warzanowski et al., doi:10.1103/PhysRevB.108.125120, 2023; and Hammerath et al., arXiv:1707.06027, 2017)."]}, "run_times": {"this_property": ["Our DFT code, r²SCAN single point with Bader charges (10 atoms, 9×9×9 k-mesh, spin-polarised): 26 s on 4 vCPUs (AMD EPYC)."]}}